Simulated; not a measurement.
{"formula": "Cd2Sn2AsP3", "space_group": "C2", "property": "point defect", "of": {"defect": "P on As's site"}, "method": {"name": "HSE06 supercell at one k-point, with the atoms held where r²SCAN+rVV10 left them after a search in PBEsol, and corrected for its size", "program": "VASP 6.6.1, with our DFT code for the band gap and the permittivities, and pydefect 0.10.1 for the correction"}, "notes": ["Charges from +2 to −2 were calculated, in a supercell of 48 atoms whose images lie 11.1 Å apart. There, at one mean-value k-point, away from Γ, VASP relaxed 18 defect structures with PBEsol, and then, with r²SCAN+rVV10, the best at each charge that the defect held. A relaxation stops, often at its first step in the second functional, once it is predicted to gain under 4 meV more in the first or 8 meV in the second, and that gain is counted. One that runs out of steps may have up to 50 meV left. The size correction (after Kumagai and Oba) uses a static permittivity of 13.9 to 14.3 by axis.", "An electron that might trap itself beside it wasn't sought. Only the nearest neighbours are listed, so longer bonds may be left out."], "caution": "The crystal's structure or ground state is in some doubt; see the notes after the results.", "structure": {"cell": {"a": 13.079, "b": 5.939, "c": 5.977, "beta": 116.97}, "sites": [["Cd", "4c", 0.1297, 0, 0.8697], ["Sn", "4c", 0.1256, 0.511, 0.3785], ["As", "2a", 0, 0.2561, 0], ["P", "2b", 0, 0.751, 0.5], ["P", "4c", 0.2505, 0.2596, 0.7409]], "relaxed_in": "r²SCAN+rVV10", "starting_structure": "a calculated one from the Open Quantum Materials Database"}, "values": {"host_band_gap_eV": 0.97, "stable_charges": [0], "transition_levels": []}, "ground_state": {"method": "r²SCAN+rVV10", "program": "our DFT code", "energy_above_hull_meV_per_atom": 2, "magnetic_order": "none"}, "notes_on_the_results": {"notes": ["VASP then ran HSE06 on one of the defect's structures and on the perfect cell, with the atoms held. Those are the states that were stable in r²SCAN or might become so, and the hybrid hasn't tested any other charge. The valence-band top is the perfect cell's highest level, moved by r²SCAN's step from its k-point to the true top, and the gap of 1.0 eV is HSE06's by our DFT code. These values leave out spin–orbit coupling, which narrows the ground state's gap by 0.02 eV.", "The defect is neutral at every Fermi level, with no level found in the gap. No positive state was found to be stable in the gap. No negative state was found to be stable in the gap.", "Counting from the valence-band top, the study from r²SCAN+rVV10's energies, in the same gap, has no level in the gap.", "At a charge of 0, it has 2 Sn at 2.52 Å and 2 Cd at 2.58 Å, where As had 2 Sn at 2.60 Å and 2 Cd at 2.64 Å.", "The remaining notes are on the crystal's structure and ground state.", "At its size, the gap in r²SCAN+rVV10 is typically 20 to 40% too narrow, by our tests, and can be under half the real one."], "on_the_method": {"known_error": "This sort of defect wasn't checked systematically, but donors' levels deeper than 0.1 eV were 0.3 eV from measured ones on average, and anion vacancies' 0.5 eV."}}, "run_times": {"this_property": ["Our DFT code, r²SCAN single point, 2 runs (8 atoms): 12 s (48 k-points) and 27 s (200 k-points) on 4 vCPUs.", "Our DFT code, r²SCAN single point with band energies, 2 runs (8 atoms, 128 k-points): 17 s (bands at 5 k-points) and 34 s (bands at 194 k-points) on 4 vCPUs (Intel Xeon 6975P-C).", "Our DFT code, HSE06 single point (8 atoms, 75 k-points): 68 s on 16 vCPUs (AMD EPYC).", "Our DFT code, r²SCAN single point with band energies (8 atoms, 5×5×5 k-mesh, bands at 4 k-points): 10 s on 4 vCPUs (Intel Xeon 6975P-C).", "Our DFT code, r²SCAN DFPT Γ-point phonons, permittivity and Born charges with their ground state (8 atoms, 200 k-points, further k-points of its own for the field's response): 20 min on 4 vCPUs (Intel Xeon Platinum 8259CL).", "pydefect, finite-size charge corrections, 16 runs: 2 to 5 s each on 4 vCPUs, summing to 55 s.", "Its runs, timed or not, include those on the perfect crystal, and the semilocal search for the defect's structures."]}}